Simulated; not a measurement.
{"formula": "La2PN", "space_group": "P2/c", "property": "effective masses", "method": {"name": "r²SCAN without spin–orbit coupling or phonons, as the bare bands' conductivity masses, averaged over each edge's carriers at 300 K", "program": "The DFT code and BoltzTraP2 26.3.1", "known_error": "In our tests against HSE06 with spin–orbit coupling, r²SCAN's mean masses were 8% off for the electrons of 12 semiconductors and 13% off for the holes of nine, which were mostly too light."}, "notes": ["A carrier's mass is the harmonic mean over directions.", "The distance to the next band is the least at one k-point, among the states within 0.1 eV of the edge.", "Coordinates of k are in the reciprocal axes of the conventional cell."], "structure": {"cell": {"a": 5.98, "b": 5.947, "c": 12.394, "beta": 116.85}, "sites": [["La", "4g", 0.0976, 0.2243, 0.1046], ["La", "4g", 0.3191, 0.2343, 0.8548], ["P", "4g", 0.3831, 0.2648, 0.3752], ["N", "4g", 0.0502, 0.1707, 0.6233]], "relaxed_in": "r²SCAN", "starting_structure": "a calculated one from the Alexandria database"}, "values": {"electron_mass_mₑ": 0.58, "electron_masses_by_direction_mₑ": {"at 3° from the normal to the ab plane": 0.3, "at 3° from a": 0.91, "along b": 1.4}, "electron_density_of_states_mass_mₑ": 1.0, "effective_density_of_conduction_states_at_300_K_per_cm3": 2.5e+19, "conduction_bottom_at": "near k = (0, 0.14, 0)", "distance_to_the_next_conduction_band_eV": 0.13, "hole_mass_mₑ": 0.58, "hole_masses_by_direction_mₑ": {"at 3° from a": 0.48, "at 3° from the normal to the ab plane": 0.58, "along b": 0.75}, "hole_density_of_states_mass_mₑ": 0.86, "effective_density_of_valence_states_at_300_K_per_cm3": 2e+19, "valence_top_at": "near k = (0, 0.05, 0)", "distance_to_the_next_valence_band_eV": 0.0}, "ground_state": {"method": "r²SCAN", "program": "dft", "energy_above_hull_meV_per_atom": 100, "magnetic_order": "none"}, "notes_on_the_results": {"notes": ["The remaining notes are on the crystal's structure and ground state.", "At its size, the gap in r²SCAN is typically 20 to 40% too narrow, by our tests, and can be under half the real one."]}, "run_times": {"this_property": ["r²SCAN single point with band energies, 6 runs (16 atoms, 64 k-points): from 15 s (bands at 46 k-points) to 30 s (bands at 320 k-points) on 16 vCPUs (AMD EPYC), summing to 2.4 min.", "r²SCAN single point with band energies (16 atoms, 64 k-points, bands at 2 k-points): 25 s on 4 vCPUs (AMD EPYC).", "BoltzTraP2, band interpolation and Boltzmann transport (16 atoms, 6 bands, 768 irreducible k-points): 28 s on 4 vCPUs (AMD EPYC).", "Together these used 42 vCPU-minutes."]}}